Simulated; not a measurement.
{"formula": "NbPdAl", "space_group": "Cmcm", "property": "electric field gradients and quadrupole couplings", "method": {"name": "r²SCAN", "program": "our DFT code", "known_error": "In our tests on 74 crystals, 83 quadrupole couplings of various elements lay typically 10% from the measured ones, and within 25% four times in five, though small ones can be far off."}, "notes": ["The gradients are for atoms at rest. Vzz is the tensor's principal value of largest size. A coupling is the size of eQVzz/h, for the isotope's tabulated quadrupole moment Q (Stone, IAEA, INDC(NDS)-0833, 2021).", "The gradient at Pd is what is left of large parts that cancel. In our repeats of gradients over 0.3 × 10²¹ V/m² that passed our other checks, our DFT code's and VASP's sizes differed by over a quarter at 3 of 36 sites of Pd and 12 of 55 of Pt."], "caution": "Some of these results are doubtful; see the notes after them.", "values": {"sites": {"Nb": {"Vzz_1e21_V_per_m2": 5.06, "asymmetry": 0.25, "isotope": "93Nb", "quadrupole_coupling_size_MHz": 39.2, "highest_NQR_line_MHz": 6.49}, "Pd": {"Vzz_1e21_V_per_m2": 6.41, "asymmetry": 0.77, "isotope": "105Pd", "quadrupole_coupling_size_MHz": 102, "highest_NQR_line_MHz": 28.1}, "Al": {"Vzz_1e21_V_per_m2": -0.81, "asymmetry": 0.52, "Vzz_axis": "along b", "isotope": "27Al", "quadrupole_coupling_size_MHz": 2.86, "highest_NQR_line_MHz": 0.819}}}, "structure": {"cell": {"a": 3.436, "b": 13.23, "c": 4.106}, "sites": [["Nb", "4c", 0, 0.2481, 0.25], ["Pd", "4c", 0, 0.9224, 0.25], ["Al", "4c", 0, 0.5769, 0.25]], "relaxed_in": "r²SCAN", "starting_structure": "a calculated one from the Alexandria database"}, "ground_state": {"method": "r²SCAN", "program": "our DFT code", "energy_above_hull_meV_per_atom": 52, "magnetic_order": "none"}, "notes_on_the_results": {"notes": ["By Löwdin's projections, Al's p orbital along the axis of Vzz holds 0.82 electrons, and the two across it 0.77 each on average. These counts move charge from anions to cations, so they compare only between sites with like neighbours, and to about 0.03 electron. In our tests an imbalance of under 0.2 electron followed the gradient poorly.", "At Nb and Pd, a coarser mesh of k-points may change the gradient by up to a quarter, or by 0.04 × 10²¹ V/m² where it is small."]}, "run_times": {"this_property": ["Our DFT code, r²SCAN single point with electric field gradients (6 atoms, 4,224 k-points): 10 s on 16 vCPUs (AMD EPYC).", "Our DFT code, r²SCAN single point with electric field gradients (6 atoms, 2,080 k-points): 28 s on 4 vCPUs (Intel Xeon).", "Our DFT code, r²SCAN single point (6 atoms, 900 k-points): 10 s on 4 vCPUs (AMD EPYC).", "Together these used 5.2 vCPU-minutes."]}}